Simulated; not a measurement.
{"formula": "Zr4In2N", "space_group": "I4_1/amd", "property": "pair of antisites", "of": {"defect": "In and Zr on each other's sites", "charge": 0}, "method": {"name": "r²SCAN supercell, relaxed in a fixed cell", "program": "dft", "known_error": "It wasn't checked against measurement; in our tests larger cells changed it by up to 0.52 eV, and may change it by more where the two atoms aren't neighbours or leave their sites."}, "notes": ["Two nearby atoms of unlike elements, from among In and Zr, were exchanged in a supercell of 70 atoms that repeats every 9.9 Å, and all atoms were relaxed in the fixed cell.", "An element's sites are numbered in the order in which the structure lists them."], "structure": {"origin_choice": 2, "cell": {"a": 4.411, "c": 28.132}, "sites": [["Zr", "8e", 0, 0.25, 0.1235], ["Zr", "8e", 0, 0.25, 0.792], ["In", "8e", 0, 0.25, 0.294], ["N", "4a", 0, 0.75, 0.125]], "relaxed_in": "r²SCAN", "starting_structure": "a calculated one, made by putting other elements into a structure from the Materials Project or the Crystallography Open Database and relaxing it with the learned potential PET-OMat"}, "values": {"energy_to_exchange_two_nearby_atoms_eV": 2.19}, "ground_state": {"method": "r²SCAN", "program": "dft", "energy_above_hull_meV_per_atom": 52, "magnetic_order": "none"}, "notes_on_the_results": {"notes": ["The cheapest pair is In–Zr2 (3.12 Å), whose exchange takes 2.19 eV.", "The mean distance to the atoms that were nearest to each site goes from 3.20 to 3.18 Å with Zr on In's site (9 Zr and 3 In, which end at 3.04 to 3.29 Å) and from 2.34 to 2.70 Å with In on Zr2's site (1 N).", "A learned potential (PET-OMat) gave DFT its first guesses, and found no other low minimum by pushing the atoms around this pair, leaving aside any in which it goes back. Also relaxed: In–Zr2 (3.27 Å), 0.04 eV higher. Further pairs were relaxed only with that potential, which puts In–Zr1 (3.20 Å) and In–Zr1 (3.14 Å) higher, though it can misrank them."]}, "run_times": {"this_property": ["The learned potential PET-OMat, relaxations of a supercell with an antisite pair (70 atoms, 4 defect positions): 23 s on 16 vCPUs (AMD EPYC).", "r²SCAN relaxation in a fixed cell (70 atoms, 12 k-points, 5 steps): 5 s on one H100 GPU.", "r²SCAN relaxation in a fixed cell, 2 runs (70 atoms, 12 k-points): 61 s (4 steps) and 91 s (6 steps) on 16 vCPUs (AMD EPYC).", "r²SCAN single point, 5 runs (70 atoms): from 2.2 min (12 k-points, spin-polarised) to 7.9 min (120 k-points) on 16 vCPUs, summing to 21 min.", "r²SCAN single point, 2 runs (14 atoms): 17 s (60 k-points) and 3.0 min (600 k-points) on 4 vCPUs.", "Together these used 6.7 vCPU-hours and 5 s of an H100.", "Its runs, timed or not, include those on the perfect crystal."]}}